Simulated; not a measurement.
{"series": "A film of polar (Pca2₁) Hf₀.₅Zr₀.₅O₂ (001), 8 cation planes thick, at the polar bulk's lattice, between two like electrodes, with Mo in place of the metal of the electrode's first plane at the top face", "what_changes": "both electrodes", "about": "These values are gathered from the members' own records, and the series may have further members that aren't given here. A pair of members is compared in the methods that have both. The methods disagree on it if two put it in opposite orders, each by more than any stated margin, and it's otherwise too close to tell if one is within that margin. Signs are counted likewise. A percentage is null where the mean size is within the margin. Agreement between methods doesn't show that they're right.", "quantities": [{"quantity": "the electron barrier at the top electrode, with the polarisation pointing towards it, with HSE06's band edges, in eV", "methods_and_checks": ["Each is a shorted, periodic stack at 0 K, relaxed in r²SCAN+rVV10 in VASP from one domain, with interfaces that the learned potential PET-MAD proposed. The other methods are single points on that structure. The electrodes are strained onto the film, by amounts and in cells that can differ between members. An alloy is one ordered arrangement. A stack with an electrode of pure Fe, Co or Ni has collinear spin, and any other has no spin, even if it's magnetic. A barrier is the distance from the Fermi level to the film's band edge, extrapolated to its outermost cations along the straight line of the electrostatic potential at its middle's atoms, whose slope is the field. In a polar (001) fluorite that line is fitted with a tail from each face, which falls to 31% a plane, so its field is the one that the middle would have without the faces' distortions. The values with HSE06's edges are r²SCAN+rVV10's, moved by HSE06's shift of the edge in the film's bulk, so for one bulk their changes are r²SCAN+rVV10's own. These ideal interfaces miss our marks against measured ones, which are rough, oxidised and full of defects. Our 52 barriers with HSE06's edges are a mean of 0.6 eV (28%) off, counting three that we couldn't calculate as wholly wrong, and their changes between electrodes 0.47 eV (94%), with 71% of signs right. In GaN the Fermi level always came out too near the valence band, by up to 1.2 eV. In our own tests, HSE06 in the whole stack differed from its edges alone by a mean of 0.15 eV, and by up to 0.7 (25%). An electrode twice as thick moved two stacks' barriers by up to 0.07 eV (3%), and Quantum ESPRESSO matched VASP's PBEsol barriers to a mean of 0.01 eV (under 1%). Faces of nearly the same energy can have very different barriers, and the search can miss a lower one. Between HfO₂, Hf₀.₅Zr₀.₅O₂ and ZrO₂ on one electrode, beyond the usual shift between those films, 30% of the barriers differed by over 0.25 eV (14% of their mean), and the worst by 2.5 eV, which can reverse the change on switching. So such a difference may come from the face that was found, and not from the film or electrode."], "members": [{"member": "Ti-ended TiN(111)", "note": "Its cell has 79 Å², with an electrode strained by up to 1%. The film is reconstructed at the face that the polarisation points towards, which can move a barrier by several tenths of an eV.", "HSE06's edges on r²SCAN+rVV10's line-up": 2.37}, {"member": "W(110)", "note": "Its cell has 79 Å², with an electrode strained by up to 2%. The film is reconstructed at the face that the polarisation points towards, which can move a barrier by several tenths of an eV.", "HSE06's edges on r²SCAN+rVV10's line-up": 2.03}]}, {"quantity": "the electron barrier at the top electrode, with the polarisation pointing towards it, in eV", "methods_and_checks": ["Each is a shorted, periodic stack at 0 K, relaxed in r²SCAN+rVV10 in VASP from one domain, with interfaces that the learned potential PET-MAD proposed. The other methods are single points on that structure. The electrodes are strained onto the film, by amounts and in cells that can differ between members. An alloy is one ordered arrangement. A stack with an electrode of pure Fe, Co or Ni has collinear spin, and any other has no spin, even if it's magnetic. A barrier is the distance from the Fermi level to the film's band edge, extrapolated to its outermost cations along the straight line of the electrostatic potential at its middle's atoms, whose slope is the field. In a polar (001) fluorite that line is fitted with a tail from each face, which falls to 31% a plane, so its field is the one that the middle would have without the faces' distortions. These ideal interfaces miss our marks against measured ones, which are rough, oxidised and full of defects. Our 52 barriers with HSE06's edges are a mean of 0.6 eV (28%) off, counting three that we couldn't calculate as wholly wrong, and their changes between electrodes 0.47 eV (94%), with 71% of signs right. In GaN the Fermi level always came out too near the valence band, by up to 1.2 eV. In our own tests, HSE06 in the whole stack differed from its edges alone by a mean of 0.15 eV, and by up to 0.7 (25%). An electrode twice as thick moved two stacks' barriers by up to 0.07 eV (3%), and Quantum ESPRESSO matched VASP's PBEsol barriers to a mean of 0.01 eV (under 1%). Faces of nearly the same energy can have very different barriers, and the search can miss a lower one. Between HfO₂, Hf₀.₅Zr₀.₅O₂ and ZrO₂ on one electrode, beyond the usual shift between those films, 30% of the barriers differed by over 0.25 eV (14% of their mean), and the worst by 2.5 eV, which can reverse the change on switching. So such a difference may come from the face that was found, and not from the film or electrode."], "members": [{"member": "Ti-ended TiN(111)", "note": "Its cell has 79 Å², with an electrode strained by up to 1%. The film is reconstructed at the face that the polarisation points towards, which can move a barrier by several tenths of an eV.", "r²SCAN+rVV10": 1.95, "PBEsol": 1.69, "LDA": 1.65, "RPBE": 1.77, "TASK": 2.31}, {"member": "W(110)", "note": "Its cell has 79 Å², with an electrode strained by up to 2%. The film is reconstructed at the face that the polarisation points towards, which can move a barrier by several tenths of an eV.", "r²SCAN+rVV10": 1.61, "PBEsol": 1.37, "LDA": 1.31, "RPBE": 1.44, "TASK": 1.92}], "agreement": {"margin": 0.05, "all methods": {"on_each_member's_sign": {"agree": 2, "disagree": 0}, "on_each_pair's_order": {"agree": 1, "disagree": 0}}, "PBEsol against r²SCAN+rVV10": {"on_each_member's_sign": {"agree": 2, "disagree": 0}, "on_each_pair's_order": {"agree": 1, "disagree": 0}, "mean_difference": -0.25, "mean_absolute_difference_as_percent_of_the_mean_size": 14.0, "mean_absolute_difference_in_changes_between_members_as_percent_of_their_mean_size": 5.9}, "LDA against r²SCAN+rVV10": {"on_each_member's_sign": {"agree": 2, "disagree": 0}, "on_each_pair's_order": {"agree": 1, "disagree": 0}, "mean_difference": -0.3, "mean_absolute_difference_as_percent_of_the_mean_size": 16.9, "mean_absolute_difference_in_changes_between_members_as_percent_of_their_mean_size": 0.0}, "RPBE against r²SCAN+rVV10": {"on_each_member's_sign": {"agree": 2, "disagree": 0}, "on_each_pair's_order": {"agree": 1, "disagree": 0}, "mean_difference": -0.175, "mean_absolute_difference_as_percent_of_the_mean_size": 9.8, "mean_absolute_difference_in_changes_between_members_as_percent_of_their_mean_size": 2.9}, "TASK against r²SCAN+rVV10": {"on_each_member's_sign": {"agree": 2, "disagree": 0}, "on_each_pair's_order": {"agree": 1, "disagree": 0}, "mean_difference": 0.335, "mean_absolute_difference_as_percent_of_the_mean_size": 18.8, "mean_absolute_difference_in_changes_between_members_as_percent_of_their_mean_size": 14.7}}}, {"quantity": "the electron barrier at the top electrode, with the polarisation pointing away from it, with HSE06's band edges, in eV", "methods_and_checks": ["Each is a shorted, periodic stack at 0 K, relaxed in r²SCAN+rVV10 in VASP from one domain, with interfaces that the learned potential PET-MAD proposed. The other methods are single points on that structure. The electrodes are strained onto the film, by amounts and in cells that can differ between members. An alloy is one ordered arrangement. A stack with an electrode of pure Fe, Co or Ni has collinear spin, and any other has no spin, even if it's magnetic. A barrier is the distance from the Fermi level to the film's band edge, extrapolated to its outermost cations along the straight line of the electrostatic potential at its middle's atoms, whose slope is the field. In a polar (001) fluorite that line is fitted with a tail from each face, which falls to 31% a plane, so its field is the one that the middle would have without the faces' distortions. The values with HSE06's edges are r²SCAN+rVV10's, moved by HSE06's shift of the edge in the film's bulk, so for one bulk their changes are r²SCAN+rVV10's own. These ideal interfaces miss our marks against measured ones, which are rough, oxidised and full of defects. Our 52 barriers with HSE06's edges are a mean of 0.6 eV (28%) off, counting three that we couldn't calculate as wholly wrong, and their changes between electrodes 0.47 eV (94%), with 71% of signs right. In GaN the Fermi level always came out too near the valence band, by up to 1.2 eV. In our own tests, HSE06 in the whole stack differed from its edges alone by a mean of 0.15 eV, and by up to 0.7 (25%). An electrode twice as thick moved two stacks' barriers by up to 0.07 eV (3%), and Quantum ESPRESSO matched VASP's PBEsol barriers to a mean of 0.01 eV (under 1%). Faces of nearly the same energy can have very different barriers, and the search can miss a lower one. Between HfO₂, Hf₀.₅Zr₀.₅O₂ and ZrO₂ on one electrode, beyond the usual shift between those films, 30% of the barriers differed by over 0.25 eV (14% of their mean), and the worst by 2.5 eV, which can reverse the change on switching. So such a difference may come from the face that was found, and not from the film or electrode."], "members": [{"member": "Ti-ended TiN(111)", "note": "Its cell has 79 Å², with an electrode strained by up to 1%. The film is reconstructed at the face that the polarisation points towards, which can move a barrier by several tenths of an eV.", "HSE06's edges on r²SCAN+rVV10's line-up": 1.79}, {"member": "W(110)", "note": "Its cell has 79 Å², with an electrode strained by up to 2%. The film is reconstructed at the face that the polarisation points towards, which can move a barrier by several tenths of an eV.", "HSE06's edges on r²SCAN+rVV10's line-up": 2.05}]}, {"quantity": "the electron barrier at the top electrode, with the polarisation pointing away from it, in eV", "methods_and_checks": ["Each is a shorted, periodic stack at 0 K, relaxed in r²SCAN+rVV10 in VASP from one domain, with interfaces that the learned potential PET-MAD proposed. The other methods are single points on that structure. The electrodes are strained onto the film, by amounts and in cells that can differ between members. An alloy is one ordered arrangement. A stack with an electrode of pure Fe, Co or Ni has collinear spin, and any other has no spin, even if it's magnetic. A barrier is the distance from the Fermi level to the film's band edge, extrapolated to its outermost cations along the straight line of the electrostatic potential at its middle's atoms, whose slope is the field. In a polar (001) fluorite that line is fitted with a tail from each face, which falls to 31% a plane, so its field is the one that the middle would have without the faces' distortions. These ideal interfaces miss our marks against measured ones, which are rough, oxidised and full of defects. Our 52 barriers with HSE06's edges are a mean of 0.6 eV (28%) off, counting three that we couldn't calculate as wholly wrong, and their changes between electrodes 0.47 eV (94%), with 71% of signs right. In GaN the Fermi level always came out too near the valence band, by up to 1.2 eV. In our own tests, HSE06 in the whole stack differed from its edges alone by a mean of 0.15 eV, and by up to 0.7 (25%). An electrode twice as thick moved two stacks' barriers by up to 0.07 eV (3%), and Quantum ESPRESSO matched VASP's PBEsol barriers to a mean of 0.01 eV (under 1%). Faces of nearly the same energy can have very different barriers, and the search can miss a lower one. Between HfO₂, Hf₀.₅Zr₀.₅O₂ and ZrO₂ on one electrode, beyond the usual shift between those films, 30% of the barriers differed by over 0.25 eV (14% of their mean), and the worst by 2.5 eV, which can reverse the change on switching. So such a difference may come from the face that was found, and not from the film or electrode."], "members": [{"member": "Ti-ended TiN(111)", "note": "Its cell has 79 Å², with an electrode strained by up to 1%. The film is reconstructed at the face that the polarisation points towards, which can move a barrier by several tenths of an eV.", "r²SCAN+rVV10": 1.37, "PBEsol": 1.15, "LDA": 1.1, "RPBE": 1.22, "TASK": 1.66}, {"member": "W(110)", "note": "Its cell has 79 Å², with an electrode strained by up to 2%. The film is reconstructed at the face that the polarisation points towards, which can move a barrier by several tenths of an eV.", "r²SCAN+rVV10": 1.63, "PBEsol": 1.37, "LDA": 1.31, "RPBE": 1.43, "TASK": 1.95}], "agreement": {"margin": 0.05, "all methods": {"on_each_member's_sign": {"agree": 2, "disagree": 0}, "on_each_pair's_order": {"agree": 1, "disagree": 0}}, "PBEsol against r²SCAN+rVV10": {"on_each_member's_sign": {"agree": 2, "disagree": 0}, "on_each_pair's_order": {"agree": 1, "disagree": 0}, "mean_difference": -0.24, "mean_absolute_difference_as_percent_of_the_mean_size": 16.0, "mean_absolute_difference_in_changes_between_members_as_percent_of_their_mean_size": 15.4}, "LDA against r²SCAN+rVV10": {"on_each_member's_sign": {"agree": 2, "disagree": 0}, "on_each_pair's_order": {"agree": 1, "disagree": 0}, "mean_difference": -0.295, "mean_absolute_difference_as_percent_of_the_mean_size": 19.7, "mean_absolute_difference_in_changes_between_members_as_percent_of_their_mean_size": 19.2}, "RPBE against r²SCAN+rVV10": {"on_each_member's_sign": {"agree": 2, "disagree": 0}, "on_each_pair's_order": {"agree": 1, "disagree": 0}, "mean_difference": -0.175, "mean_absolute_difference_as_percent_of_the_mean_size": 11.7, "mean_absolute_difference_in_changes_between_members_as_percent_of_their_mean_size": 19.2}, "TASK against r²SCAN+rVV10": {"on_each_member's_sign": {"agree": 2, "disagree": 0}, "on_each_pair's_order": {"agree": 1, "disagree": 0}, "mean_difference": 0.305, "mean_absolute_difference_as_percent_of_the_mean_size": 20.3, "mean_absolute_difference_in_changes_between_members_as_percent_of_their_mean_size": 11.5}}}, {"quantity": "the upward polarisation in the film's middle, as a share of the bulk's at the same strain, after relaxing from the upward state", "methods_and_checks": ["Each is a shorted, periodic stack at 0 K, relaxed in r²SCAN+rVV10 in VASP from one domain, with interfaces that the learned potential PET-MAD proposed. The other methods are single points on that structure. The electrodes are strained onto the film, by amounts and in cells that can differ between members. An alloy is one ordered arrangement. A stack with an electrode of pure Fe, Co or Ni has collinear spin, and any other has no spin, even if it's magnetic. The barriers' changes on switching also miss our mark. Eight are a mean of 0.7 eV (130%) from measured ones, which is worse than guessing no change. SrRuO₃'s screening length on BaTiO₃ is 2.1 and 3.4 times two measured ones. An electrode twice as thick moved two stacks' changes by 0.05 eV (14 and 10%). Faces of nearly the same energy can have very different barriers, and the search can miss a lower one. Between HfO₂, Hf₀.₅Zr₀.₅O₂ and ZrO₂ on one electrode, beyond the usual shift between those films, 30% of the barriers differed by over 0.25 eV (14% of their mean), and the worst by 2.5 eV, which can reverse the change on switching. So such a difference may come from the face that was found, and not from the film or electrode."], "members": [{"member": "Ti-ended TiN(111)", "note": "Its cell has 79 Å², with an electrode strained by up to 1%. The film is reconstructed at the face that the polarisation points towards, which can move a barrier by several tenths of an eV.", "r²SCAN+rVV10": 1.14}, {"member": "W(110)", "note": "Its cell has 79 Å², with an electrode strained by up to 2%. The film is reconstructed at the face that the polarisation points towards, which can move a barrier by several tenths of an eV.", "r²SCAN+rVV10": 1.0}]}, {"quantity": "the downward polarisation in the film's middle, as a share of the bulk's at the same strain, after relaxing from the downward state", "methods_and_checks": ["Each is a shorted, periodic stack at 0 K, relaxed in r²SCAN+rVV10 in VASP from one domain, with interfaces that the learned potential PET-MAD proposed. The other methods are single points on that structure. The electrodes are strained onto the film, by amounts and in cells that can differ between members. An alloy is one ordered arrangement. A stack with an electrode of pure Fe, Co or Ni has collinear spin, and any other has no spin, even if it's magnetic. The barriers' changes on switching also miss our mark. Eight are a mean of 0.7 eV (130%) from measured ones, which is worse than guessing no change. SrRuO₃'s screening length on BaTiO₃ is 2.1 and 3.4 times two measured ones. An electrode twice as thick moved two stacks' changes by 0.05 eV (14 and 10%). Faces of nearly the same energy can have very different barriers, and the search can miss a lower one. Between HfO₂, Hf₀.₅Zr₀.₅O₂ and ZrO₂ on one electrode, beyond the usual shift between those films, 30% of the barriers differed by over 0.25 eV (14% of their mean), and the worst by 2.5 eV, which can reverse the change on switching. So such a difference may come from the face that was found, and not from the film or electrode."], "members": [{"member": "Ti-ended TiN(111)", "note": "Its cell has 79 Å², with an electrode strained by up to 1%. The film is reconstructed at the face that the polarisation points towards, which can move a barrier by several tenths of an eV.", "r²SCAN+rVV10": 0.82}, {"member": "W(110)", "note": "Its cell has 79 Å², with an electrode strained by up to 2%. The film is reconstructed at the face that the polarisation points towards, which can move a barrier by several tenths of an eV.", "r²SCAN+rVV10": 1.06}]}, {"quantity": "the top electrode's electron barrier with the polarisation pointing away from it, less that with it pointing towards it, in eV", "methods_and_checks": ["Each is a shorted, periodic stack at 0 K, relaxed in r²SCAN+rVV10 in VASP from one domain, with interfaces that the learned potential PET-MAD proposed. The other methods are single points on that structure. The electrodes are strained onto the film, by amounts and in cells that can differ between members. An alloy is one ordered arrangement. A stack with an electrode of pure Fe, Co or Ni has collinear spin, and any other has no spin, even if it's magnetic. A barrier is the distance from the Fermi level to the film's band edge, extrapolated to its outermost cations along the straight line of the electrostatic potential at its middle's atoms, whose slope is the field. In a polar (001) fluorite that line is fitted with a tail from each face, which falls to 31% a plane, so its field is the one that the middle would have without the faces' distortions. A cubic electrode on a perovskite starts from one registry in both polarities, and otherwise each polarity has its own lowest interfaces. A change in their bonding can outweigh the imperfect screening, and reverse the sign. The barriers' changes on switching also miss our mark. Eight are a mean of 0.7 eV (130%) from measured ones, which is worse than guessing no change. SrRuO₃'s screening length on BaTiO₃ is 2.1 and 3.4 times two measured ones. An electrode twice as thick moved two stacks' changes by 0.05 eV (14 and 10%). Faces of nearly the same energy can have very different barriers, and the search can miss a lower one. Between HfO₂, Hf₀.₅Zr₀.₅O₂ and ZrO₂ on one electrode, beyond the usual shift between those films, 30% of the barriers differed by over 0.25 eV (14% of their mean), and the worst by 2.5 eV, which can reverse the change on switching. So such a difference may come from the face that was found, and not from the film or electrode."], "members": [{"member": "Ti-ended TiN(111)", "note": "Its cell has 79 Å², with an electrode strained by up to 1%. The film is reconstructed at the face that the polarisation points towards, which can move a barrier by several tenths of an eV.", "r²SCAN+rVV10": -0.58, "PBEsol": -0.54, "LDA": -0.55, "RPBE": -0.56, "TASK": -0.64}, {"member": "W(110)", "note": "Its cell has 79 Å², with an electrode strained by up to 2%. The film is reconstructed at the face that the polarisation points towards, which can move a barrier by several tenths of an eV.", "r²SCAN+rVV10": 0.02, "PBEsol": 0.0, "LDA": 0.0, "RPBE": 0.0, "TASK": 0.02}], "agreement": {"margin": 0.05, "all methods": {"on_each_member's_sign": {"agree": 1, "disagree": 0, "too_close_to_tell": 1}, "on_each_pair's_order": {"agree": 1, "disagree": 0}}, "PBEsol against r²SCAN+rVV10": {"on_each_member's_sign": {"agree": 1, "disagree": 0, "too_close_to_tell": 1}, "on_each_pair's_order": {"agree": 1, "disagree": 0}, "mean_difference": 0.01, "mean_absolute_difference_as_percent_of_the_mean_size": 10.0, "mean_absolute_difference_in_changes_between_members_as_percent_of_their_mean_size": 10.0}, "LDA against r²SCAN+rVV10": {"on_each_member's_sign": {"agree": 1, "disagree": 0, "too_close_to_tell": 1}, "on_each_pair's_order": {"agree": 1, "disagree": 0}, "mean_difference": 0.005, "mean_absolute_difference_as_percent_of_the_mean_size": 8.3, "mean_absolute_difference_in_changes_between_members_as_percent_of_their_mean_size": 8.3}, "RPBE against r²SCAN+rVV10": {"on_each_member's_sign": {"agree": 1, "disagree": 0, "too_close_to_tell": 1}, "on_each_pair's_order": {"agree": 1, "disagree": 0}, "mean_difference": 0.0, "mean_absolute_difference_as_percent_of_the_mean_size": 6.7, "mean_absolute_difference_in_changes_between_members_as_percent_of_their_mean_size": 6.7}, "TASK against r²SCAN+rVV10": {"on_each_member's_sign": {"agree": 1, "disagree": 0, "too_close_to_tell": 1}, "on_each_pair's_order": {"agree": 1, "disagree": 0}, "mean_difference": -0.03, "mean_absolute_difference_as_percent_of_the_mean_size": 10.0, "mean_absolute_difference_in_changes_between_members_as_percent_of_their_mean_size": 10.0}}}, {"quantity": "the top electrode's effective screening length, in Å", "methods_and_checks": ["Each is a shorted, periodic stack at 0 K, relaxed in r²SCAN+rVV10 in VASP from one domain, with interfaces that the learned potential PET-MAD proposed. The other methods are single points on that structure. The electrodes are strained onto the film, by amounts and in cells that can differ between members. An alloy is one ordered arrangement. A stack with an electrode of pure Fe, Co or Ni has collinear spin, and any other has no spin, even if it's magnetic. A barrier is the distance from the Fermi level to the film's band edge, extrapolated to its outermost cations along the straight line of the electrostatic potential at its middle's atoms, whose slope is the field. In a polar (001) fluorite that line is fitted with a tail from each face, which falls to 31% a plane, so its field is the one that the middle would have without the faces' distortions. The effective screening length is ε₀ times the barrier's change on switching, over the displacement field's. A cubic electrode on a perovskite starts from one registry in both polarities, and otherwise each polarity has its own lowest interfaces. A change in their bonding can outweigh the imperfect screening, and reverse the sign. The barriers' changes on switching also miss our mark. Eight are a mean of 0.7 eV (130%) from measured ones, which is worse than guessing no change. SrRuO₃'s screening length on BaTiO₃ is 2.1 and 3.4 times two measured ones. An electrode twice as thick moved two stacks' changes by 0.05 eV (14 and 10%). Faces of nearly the same energy can have very different barriers, and the search can miss a lower one. Between HfO₂, Hf₀.₅Zr₀.₅O₂ and ZrO₂ on one electrode, beyond the usual shift between those films, 30% of the barriers differed by over 0.25 eV (14% of their mean), and the worst by 2.5 eV, which can reverse the change on switching. So such a difference may come from the face that was found, and not from the film or electrode."], "members": [{"member": "Ti-ended TiN(111)", "note": "Its cell has 79 Å², with an electrode strained by up to 1%. The film is reconstructed at the face that the polarisation points towards, which can move a barrier by several tenths of an eV.", "r²SCAN+rVV10": -0.048}, {"member": "W(110)", "note": "Its cell has 79 Å², with an electrode strained by up to 2%. The film is reconstructed at the face that the polarisation points towards, which can move a barrier by several tenths of an eV.", "r²SCAN+rVV10": 0.001}]}, {"quantity": "the built-in voltage, as the top's electron barrier less the bottom's at no displacement field, in V", "methods_and_checks": ["Each is a shorted, periodic stack at 0 K, relaxed in r²SCAN+rVV10 in VASP from one domain, with interfaces that the learned potential PET-MAD proposed. The other methods are single points on that structure. The electrodes are strained onto the film, by amounts and in cells that can differ between members. An alloy is one ordered arrangement. A stack with an electrode of pure Fe, Co or Ni has collinear spin, and any other has no spin, even if it's magnetic. A barrier is the distance from the Fermi level to the film's band edge, extrapolated to its outermost cations along the straight line of the electrostatic potential at its middle's atoms, whose slope is the field. In a polar (001) fluorite that line is fitted with a tail from each face, which falls to 31% a plane, so its field is the one that the middle would have without the faces' distortions. The four built-in voltages that we checked against measurements were a mean of 1.3 V (about 190%) off, and two had the wrong sign. Faces of nearly the same energy can have very different barriers, and the search can miss a lower one. Between HfO₂, Hf₀.₅Zr₀.₅O₂ and ZrO₂ on one electrode, beyond the usual shift between those films, 30% of the barriers differed by over 0.25 eV (14% of their mean), and the worst by 2.5 eV, which can reverse the change on switching. So such a difference may come from the face that was found, and not from the film or electrode."], "members": [{"member": "Ti-ended TiN(111)", "note": "Its cell has 79 Å², with an electrode strained by up to 1%. The film is reconstructed at the face that the polarisation points towards, which can move a barrier by several tenths of an eV.", "r²SCAN+rVV10": 0.97, "PBEsol": 0.86, "LDA": 0.83, "RPBE": 0.9, "TASK": 1.11}, {"member": "W(110)", "note": "Its cell has 79 Å², with an electrode strained by up to 2%. The film is reconstructed at the face that the polarisation points towards, which can move a barrier by several tenths of an eV.", "r²SCAN+rVV10": -0.15, "PBEsol": -0.13, "LDA": -0.13, "RPBE": -0.14, "TASK": -0.17}], "agreement": {"margin": 0.05, "all methods": {"on_each_member's_sign": {"agree": 2, "disagree": 0}, "on_each_pair's_order": {"agree": 1, "disagree": 0}}, "PBEsol against r²SCAN+rVV10": {"on_each_member's_sign": {"agree": 2, "disagree": 0}, "on_each_pair's_order": {"agree": 1, "disagree": 0}, "mean_difference": -0.045, "mean_absolute_difference_as_percent_of_the_mean_size": 11.6, "mean_absolute_difference_in_changes_between_members_as_percent_of_their_mean_size": 11.6}, "LDA against r²SCAN+rVV10": {"on_each_member's_sign": {"agree": 2, "disagree": 0}, "on_each_pair's_order": {"agree": 1, "disagree": 0}, "mean_difference": -0.06, "mean_absolute_difference_as_percent_of_the_mean_size": 14.3, "mean_absolute_difference_in_changes_between_members_as_percent_of_their_mean_size": 14.3}, "RPBE against r²SCAN+rVV10": {"on_each_member's_sign": {"agree": 2, "disagree": 0}, "on_each_pair's_order": {"agree": 1, "disagree": 0}, "mean_difference": -0.03, "mean_absolute_difference_as_percent_of_the_mean_size": 7.1, "mean_absolute_difference_in_changes_between_members_as_percent_of_their_mean_size": 7.1}, "TASK against r²SCAN+rVV10": {"on_each_member's_sign": {"agree": 2, "disagree": 0}, "on_each_pair's_order": {"agree": 1, "disagree": 0}, "mean_difference": 0.06, "mean_absolute_difference_as_percent_of_the_mean_size": 14.3, "mean_absolute_difference_in_changes_between_members_as_percent_of_their_mean_size": 14.3}}}, {"quantity": "the energy polarised upwards less downwards, in J/m²", "methods_and_checks": ["Each is a shorted, periodic stack at 0 K, relaxed in r²SCAN+rVV10 in VASP from one domain, with interfaces that the learned potential PET-MAD proposed. The other methods are single points on that structure. The electrodes are strained onto the film, by amounts and in cells that can differ between members. An alloy is one ordered arrangement. A stack with an electrode of pure Fe, Co or Ni has collinear spin, and any other has no spin, even if it's magnetic. These energies have no measured values to be checked against. Faces of nearly the same energy can have very different barriers, and the search can miss a lower one. Between HfO₂, Hf₀.₅Zr₀.₅O₂ and ZrO₂ on one electrode, beyond the usual shift between those films, 30% of the barriers differed by over 0.25 eV (14% of their mean), and the worst by 2.5 eV, which can reverse the change on switching. So such a difference may come from the face that was found, and not from the film or electrode."], "members": [{"member": "Ti-ended TiN(111)", "note": "Its cell has 79 Å², with an electrode strained by up to 1%. The film is reconstructed at the face that the polarisation points towards, which can move a barrier by several tenths of an eV.", "r²SCAN+rVV10": -1.09, "PBEsol": -1.08, "LDA": -0.97, "RPBE": -1.23}, {"member": "W(110)", "note": "Its cell has 79 Å², with an electrode strained by up to 2%. The film is reconstructed at the face that the polarisation points towards, which can move a barrier by several tenths of an eV.", "r²SCAN+rVV10": 0.2, "PBEsol": 0.16, "LDA": 0.13, "RPBE": 0.22}], "agreement": {"margin": 0.03, "all methods": {"on_each_member's_sign": {"agree": 2, "disagree": 0}, "on_each_pair's_order": {"agree": 1, "disagree": 0}}, "PBEsol against r²SCAN+rVV10": {"on_each_member's_sign": {"agree": 2, "disagree": 0}, "on_each_pair's_order": {"agree": 1, "disagree": 0}, "mean_difference": -0.015, "mean_absolute_difference_as_percent_of_the_mean_size": 3.9, "mean_absolute_difference_in_changes_between_members_as_percent_of_their_mean_size": 3.9}, "LDA against r²SCAN+rVV10": {"on_each_member's_sign": {"agree": 2, "disagree": 0}, "on_each_pair's_order": {"agree": 1, "disagree": 0}, "mean_difference": 0.025, "mean_absolute_difference_as_percent_of_the_mean_size": 14.7, "mean_absolute_difference_in_changes_between_members_as_percent_of_their_mean_size": 14.7}, "RPBE against r²SCAN+rVV10": {"on_each_member's_sign": {"agree": 2, "disagree": 0}, "on_each_pair's_order": {"agree": 1, "disagree": 0}, "mean_difference": -0.06, "mean_absolute_difference_as_percent_of_the_mean_size": 12.4, "mean_absolute_difference_in_changes_between_members_as_percent_of_their_mean_size": 12.4}}}]}